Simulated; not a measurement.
{"formula": "BaSn2O3", "space_group": "C2/c", "property": "Mössbauer parameters", "of": {"nucleus": "119Sn"}, "method": {"name": "r²SCAN", "program": "dft", "known_error": "In our tests its isomer shifts missed 27 measured ones by 0.12 mm/s on average, and its splittings were typically a quarter off, and too large for tin(II)."}, "notes": ["The parameters are for atoms at rest. Velocities are for the γ ray of 23.87 keV. The splitting has the sign of eQVzz, for the excited level's tabulated quadrupole moment Q of −132 mb (Stone, IAEA, INDC(NDS)-0833, 2021).", "The isomer shift is against CaSnO₃ or SnO₂, from the density at the nucleus by a straight line that is fitted to the measured shifts of 27 sites. How well it ranks similar crystals hasn't been tested.", "Spin–orbit coupling is left out, which can move the gradients at and beside Sn. In our tests it moved some heavy elements' by next to nothing, and Bi's in Bi₂Se₃ by over half.", "The remaining notes are on the crystal's structure and ground state.", "The gap in r²SCAN is typically 20 to 30% too narrow, by our tests."], "values": {"sites": {"Sn": {"isomer_shift_mm_per_s": 2.26, "quadrupole_splitting_mm_per_s": 2.18, "Vzz_1e21_V_per_m2": -25.5, "asymmetry": 0.43, "Vzz_axis": "at 64° to its shortest bond (to O)"}}}, "structure": {"cell": {"a": 5.69, "b": 10.822, "c": 8.15, "beta": 90.79}, "sites": [["Ba", "4e", 0, 0.0126, 0.25], ["Sn", "8f", 0.0063, 0.3238, 0.5065], ["O", "4e", 0, 0.6283, 0.25], ["O", "8f", 0.1341, 0.1419, 0.5191]], "relaxed_in": "r²SCAN", "starting_structure": "a calculated one from the Open Quantum Materials Database"}, "ground_state": {"method": "r²SCAN", "program": "dft", "energy_above_hull_meV_per_atom": 83, "magnetic_order": "none"}, "notes_on_the_results": {"notes": ["By Löwdin's projections, Sn's valence shell holds 1.43 s and 1.67 p electrons, of which the p orbital along the axis of Vzz holds 0.76 electrons, and the two across it 0.46 each on average. These counts move charge from anions to cations, so they compare only between sites with like neighbours, and to about 0.03 electron. In our tests such counts followed large changes of a gradient, but not always those of about 10%. In a few test crystals an s electron was worth about +3.6 mm/s of shift, and a p electron −0.4.", "The remaining notes are on the crystal's structure and ground state.", "The crystal's relaxation began in space group P-1 with 12 atoms in the primitive cell, and ended within 0.03 Å of the higher symmetry of space group C2/c."]}, "run_times": {"this_property": ["r²SCAN single point with electric field gradients (12 atoms, 168 k-points): 8 s on 16 vCPUs (AMD EPYC).", "r²SCAN single point (12 atoms, 168 k-points): 13 s on 16 vCPUs (AMD EPYC).", "Together these used 5.6 vCPU-minutes."]}}